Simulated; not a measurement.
{"subject": "A step of wet etching: the Si–C bond of Si(OH)₃–CH₂SiH₃, attacked in water by H₃O⁺ (hydrolysis), with 2 further water molecules", "context": "The cluster is a free molecule that stands for one site of SiC or SiCO, with no lattice to hold it. The etchant is met in acid baths. Clusters and etchants are crossed systematically, so this needn't be a workable etch, and one step's rate isn't a film's etch rate.", "cluster_smiles": "O[Si:1](O)(O)[CH2:2][SiH3]", "etchant_smiles": "[OH3+:3]", "numbered_atoms": "1 is the centre, 2 leaves it, and 3 or an atom like it attacks. Protons on N, O, S and halogens are free to move, so the names are of the starting forms.", "total_charge": 1, "method": {"search": "A learned potential (OrbMol-v2), with a correction for the solvent that we fitted to DFT, searched at random for the complexes, intermediates and saddles, with protons passing directly or by way of the other molecules. It kept only paths on which the named etchant breaks the named bond, though a water may bind the centre too, and which leave the cluster's other bonds whole. So an attack by another of the molecules, on another bond or on a capping group may be faster. Most of that search ran on a quicker network that we taught to copy the potential, which then refined the lowest. All structures are closed shells, so no path by way of radicals, or of the solid's own electrons and holes, was searched.", "structures_and_vibrations": "B3LYP-D4 in PySCF, in a C-PCM continuum of water with SMD's radii (but at least 2 Å for metals), then converged the lowest candidates, followed each saddle downhill to both its ends by relaxations in short steps, and gave the vibrations, by differences of its forces. Its basis is def2-SVP on H to F, and def2-TZVP on heavier atoms without the main groups' f functions, with diffuse functions on N, chalcogens and halogens. Every structure, vibration and energy here is from DFT or beyond. ", "energies": "Final energies are single points by PySCF, in the def2-TZVPD basis with density fitting, in SMD's continuum of water at 25 °C, with SMD18's radii for Br and I and at least 2 Å for each metal. Elements past Kr have def2's scalar-relativistic core potentials, and there is no other relativity, no spin–orbit coupling and no counterpoise correction. The second continuum is C-PCM, with 1.2 times the van der Waals radii (1.32 Å for H, and at least 2.4 Å for metals) and no surface tensions. The values in a vacuum are on the same structures. There most ions with two or more negative charges don't bind their last electrons, which only the basis holds in. CCSD(T) is a composite estimate of its basis limit in a vacuum, with ωB97M-V's solvation energy added: Hartree–Fock in quadruple zeta, MP2's correlation extrapolated from triple and quadruple zeta (both by PySCF), and Psi4's DLPNO-CCSD(T) less its local MP2 in triple zeta, with its normal cut-offs, but for a tight one on pairs and looser ones on triples. The bases are jun-cc-pV(n+d)Z for H, B to F and Al to Cl, cc-pwCVnZ for the d block, and aug-cc-pwCVnZ less its highest diffuse shell for the heavier p block, with core potentials from Cu on. The d block's outer cores and the heavier p block's d shells are correlated, and other cores are frozen. On 14 small reactions of ours, the local approximation was 0.014 eV (0.6% of their mean size) from canonical CCSD(T) on average, and at most 0.04 eV (3%), and bound every complex a little too weakly.", "charges_and_bond_orders": "Charges, Wiberg's bond orders (both in intrinsic atomic orbitals) and frontier levels are ωB97M-V's in SMD. Atoms are numbered by their lines in that point's own structure, and angles are in degrees.", "free_energies": "A free energy adds to each method's energy the zero-point and thermal terms of a rigid rotor and harmonic oscillator, with Grimme's free-rotor entropy for soft modes, at 1 mol/L. Each state is the lowest arrangement that was found for it, with no symmetry number or entropy of conformers, so values are for one bond. Changes of conformer and of hydrogen bonds, the moves of protons away from an intermediate's centre or within the reactants' and products' complexes, and a metal's uptake of water are all taken to be fast.", "barriers_and_rates": "The barrier is the largest rise in free energy along the path, from the separate reactants, their complex, or any intermediate that is reached before that rise's top. B3LYP-D4, with estimated thermal terms, judges which minima off the path are so reached. But where such a minimum seemed deep enough to raise the barrier, and its way in lay within about 30 kJ/mol of that top, ωB97M-V at 25 °C settles it for all methods. Every method's barrier is along the path that is lowest by ωB97M-V, which needn't be its own lowest. Rates are Eyring's, with no tunnelling or recrossing. The continuum is that of pure water at 25 °C at every temperature, which is a rough stand-in for a hot or concentrated bath, and its own entropy is counted in the energy. Bringing molecules together costs a gas's entropy here, so a barrier from the separate reactants probably grows too fast with temperature, by roughly 15 kJ/mol in 100 K, and these rates give no reliable activation energy."}, "known_errors": "These calculations missed their check against measurements, in every method. On 31 measured rates of molecules in water, ωB97M-V's barriers are 13 kJ/mol (17%) off on average, which is over a hundredfold in rate. It orders 49 of 53 clearly different pairs of molecules' rates rightly, but its differences are about as far off as the measured ones are large. Against 19 etch rates of Si, Ge and their compounds, each taken as one site's barrier, it's 27 kJ/mol (30%) off, and orders only 16 of 21 clear pairs rightly, so it doesn't predict selectivities. Its 22 activation energies are 30 kJ/mol (51%) too low on average. No molecule tested an oxidation, fluoride's attack on Si, or any bond of Si or Ge but Si–O, and nothing tested HfO₂, ZrO₂, a low-k film or any III–V compound but AlN. H₃O⁺ has to stay beside the bond, and one of its own few waters attacks, so its barrier is probably higher than in a bath. Water's own path also runs in such a bath, so a barrier above water's doesn't mean that this etchant slows the step. In our own tests, three new searches in place of the one, with an earlier and less thorough way of following them up, moved 102 barriers by 4 kJ/mol (6%) on average, 13 of them by over 10, and by at most 26. Converging and vibrating the structures again in a triple-zeta basis on every atom moved 21 smaller cases' barriers by 1.2 kJ/mol (1.4%) on average, and by at most 4. The forces leave out the grid's response. Adding it, on a finer grid, moved 34 structures' free energies by 0.3 kJ/mol on average (0.4% of a typical barrier), and by at most 3.", "separate_reactants": {"about": "The zero of every level is the cluster alone at 1 mol/L, and the etchant together with its waters at 1 mol/L, each in the continuum.", "cluster": {"centre": "Si2", "centre's_charge": 1.86, "centre's_neighbours": [{"atoms": "Si2–C5", "group": "CH₂(Si), which leaves", "length_ang": 1.842, "bond_order": 0.78, "charge": -1.14}, {"atoms": "Si2–O1", "group": "OH", "length_ang": 1.65, "bond_order": 0.75, "charge": -0.92, "hydrogen_bonds_accepted": 0, "angle_from_the_leaving_atom": 107}, {"atoms": "Si2–O3", "group": "OH", "length_ang": 1.645, "bond_order": 0.75, "charge": -0.92, "hydrogen_bonds_accepted": 0, "angle_from_the_leaving_atom": 108}, {"atoms": "Si2–O4", "group": "OH", "length_ang": 1.652, "bond_order": 0.75, "charge": -0.91, "hydrogen_bonds_accepted": 0, "angle_from_the_leaving_atom": 115}], "highest_filled_eV": -10.857, "lowest_empty_eV": 0.716}, "etchant_with_its_waters": {"molecules": "H₃O⁺ + 2 H₂O", "highest_filled_eV": -12.399}}, "mechanism": "dissociative: the bond breaks before the new group binds", "lowest_path_found": [{"point": "the reactants' complex", "molecules": "Si₂CH₈O₃ + H₃O⁺ + 2 H₂O", "free_energy_at_25_C_kJ_per_mol": {"ωB97M-V": 26.9, "PBE0-D3(BJ)": 21.4, "r²SCAN-D4": 22.5, "LC-ωPBE-D3(BJ)": 29.2, "CCSD(T)": 27.6, "ωB97M-V in C-PCM": 25.0}, "energy_without_thermal_terms_by_ωB97M-V_kJ_per_mol": -37.9, "centre": "Si2", "centre's_charge": 1.85, "centre's_neighbours": [{"atoms": "Si2–C5", "group": "CH₂(Si), which leaves", "length_ang": 1.838, "bond_order": 0.8, "charge": -1.14}, {"atoms": "Si2–O1", "group": "OH", "length_ang": 1.666, "bond_order": 0.7, "charge": -0.87, "hydrogen_bonds_accepted": 1, "angle_from_the_leaving_atom": 114}, {"atoms": "Si2–O3", "group": "OH", "length_ang": 1.661, "bond_order": 0.71, "charge": -0.88, "hydrogen_bonds_accepted": 1, "angle_from_the_leaving_atom": 112}, {"atoms": "Si2–O4", "group": "OH", "length_ang": 1.631, "bond_order": 0.79, "charge": -0.92, "hydrogen_bonds_accepted": 0, "angle_from_the_leaving_atom": 110}]}, {"point": "saddle 1", "what": "Between the two ends of its descents, H18 moves from O7 to C5.", "unstable_mode_per_cm": "1236i", "that_mode_mostly_changes": ["O7–H18", "C5–H18"], "free_energy_at_25_C_kJ_per_mol": {"ωB97M-V": 150.6, "PBE0-D3(BJ)": 141.2, "r²SCAN-D4": 135.8, "LC-ωPBE-D3(BJ)": 150.8, "CCSD(T)": 155.7, "ωB97M-V in C-PCM": 145.1}, "energy_without_thermal_terms_by_ωB97M-V_kJ_per_mol": 98.4, "centre": "Si2", "centre's_charge": 1.91, "centre's_neighbours": [{"atoms": "Si2–C5", "group": "CH₃(Si), which leaves", "length_ang": 1.929, "bond_order": 0.54, "charge": -1.14}, {"atoms": "Si2–O1", "group": "OH", "length_ang": 1.621, "bond_order": 0.8, "charge": -0.92, "hydrogen_bonds_accepted": 0, "angle_from_the_leaving_atom": 110}, {"atoms": "Si2–O3", "group": "OH", "length_ang": 1.618, "bond_order": 0.8, "charge": -0.92, "hydrogen_bonds_accepted": 0, "angle_from_the_leaving_atom": 110}, {"atoms": "Si2–O4", "group": "OH", "length_ang": 1.63, "bond_order": 0.78, "charge": -0.9, "hydrogen_bonds_accepted": 0, "angle_from_the_leaving_atom": 107}], "other_changing_bonds": [{"atoms": "C5–H18", "length_ang": 1.357, "bond_order": 0.44}, {"atoms": "O7–H18", "length_ang": 1.309, "bond_order": 0.34}]}, {"point": "intermediate 1", "what": "an intermediate with the bond whole", "molecules": "Si₂CH₉O₃⁺ + 3 H₂O", "free_energy_at_25_C_kJ_per_mol": {"ωB97M-V": 122.6, "PBE0-D3(BJ)": 119.2, "r²SCAN-D4": 113.6, "LC-ωPBE-D3(BJ)": 128.6, "CCSD(T)": 126.2, "ωB97M-V in C-PCM": 114.0}, "energy_without_thermal_terms_by_ωB97M-V_kJ_per_mol": 75.8, "centre": "Si2", "centre's_charge": 1.97, "centre's_neighbours": [{"atoms": "Si2–C5", "group": "CH₃(Si), which leaves", "length_ang": 2.186, "bond_order": 0.26, "charge": -0.99}, {"atoms": "Si2–O1", "group": "OH", "length_ang": 1.598, "bond_order": 0.86, "charge": -0.91, "hydrogen_bonds_accepted": 0, "angle_from_the_leaving_atom": 102}, {"atoms": "Si2–O3", "group": "OH", "length_ang": 1.588, "bond_order": 0.89, "charge": -0.91, "hydrogen_bonds_accepted": 0, "angle_from_the_leaving_atom": 103}, {"atoms": "Si2–O4", "group": "OH", "length_ang": 1.595, "bond_order": 0.87, "charge": -0.92, "hydrogen_bonds_accepted": 0, "angle_from_the_leaving_atom": 102}]}, {"point": "held point 1", "what": "No lower saddle was found for this part, in which Si2–C5 breaks. In its place this is the structure relaxed with Si2–C5 held apart, from which DFT falls to the bonded side when it's let go.", "force_left_on_that_bond_eV_per_ang": 0.09, "free_energy_at_25_C_kJ_per_mol": {"ωB97M-V": 135.9, "PBE0-D3(BJ)": 132.5, "r²SCAN-D4": 125.7, "LC-ωPBE-D3(BJ)": 144.8, "CCSD(T)": 139.1, "ωB97M-V in C-PCM": 127.3}, "energy_without_thermal_terms_by_ωB97M-V_kJ_per_mol": 96.1, "centre": "Si2", "centre's_charge": 2.0, "centre's_neighbours": [{"atoms": "Si2–C5", "group": "CH₃(Si), which leaves", "length_ang": 3.467, "bond_order": 0, "charge": -0.89}, {"atoms": "Si2–O1", "group": "OH", "length_ang": 1.567, "bond_order": 0.99, "charge": -0.9, "hydrogen_bonds_accepted": 0, "angle_from_the_leaving_atom": 97}, {"atoms": "Si2–O3", "group": "OH", "length_ang": 1.561, "bond_order": 1.0, "charge": -0.89, "hydrogen_bonds_accepted": 0, "angle_from_the_leaving_atom": 85}, {"atoms": "Si2–O4", "group": "OH", "length_ang": 1.575, "bond_order": 0.94, "charge": -0.89, "hydrogen_bonds_accepted": 0, "angle_from_the_leaving_atom": 89}], "other_imaginary_modes_counted_as_real_per_cm": ["53i", "24i"]}, {"point": "intermediate 2", "what": "an intermediate with the bond broken and nothing in its place", "molecules": "SiH₃O₃⁺ + SiCH₆ + 3 H₂O", "free_energy_at_25_C_kJ_per_mol": {"ωB97M-V": 103.0, "PBE0-D3(BJ)": 96.4, "r²SCAN-D4": 88.5, "LC-ωPBE-D3(BJ)": 109.7, "CCSD(T)": 103.6, "ωB97M-V in C-PCM": 94.0}, "energy_without_thermal_terms_by_ωB97M-V_kJ_per_mol": 53.9, "centre": "Si2", "centre's_charge": 1.92, "centre's_neighbours": [{"atoms": "Si2–C5", "group": "CH₃(Si), which leaves", "length_ang": 3.732, "bond_order": 0, "charge": -0.89}, {"atoms": "Si2–O1", "group": "OH", "length_ang": 1.594, "bond_order": 0.85, "charge": -0.91, "hydrogen_bonds_accepted": 0, "angle_from_the_leaving_atom": 76}, {"atoms": "Si2–O3", "group": "OH", "length_ang": 1.584, "bond_order": 0.9, "charge": -0.91, "hydrogen_bonds_accepted": 0, "angle_from_the_leaving_atom": 141}, {"atoms": "Si2–O4", "group": "OH", "length_ang": 1.588, "bond_order": 0.89, "charge": -0.91, "hydrogen_bonds_accepted": 0, "angle_from_the_leaving_atom": 84}]}, {"point": "saddle 2", "what": "Between the two ends of its descents, Si2–O7 forms.", "unstable_mode_per_cm": "40i", "that_mode_mostly_changes": ["Si2–O7"], "free_energy_at_25_C_kJ_per_mol": {"ωB97M-V": 118.4, "PBE0-D3(BJ)": 115.6, "r²SCAN-D4": 105.6, "LC-ωPBE-D3(BJ)": 127.3, "CCSD(T)": 120.8, "ωB97M-V in C-PCM": 105.5}, "energy_without_thermal_terms_by_ωB97M-V_kJ_per_mol": 66.8, "centre": "Si2", "centre's_charge": 1.91, "centre's_neighbours": [{"atoms": "Si2–C5", "group": "CH₃(Si), which leaves", "length_ang": 3.615, "bond_order": 0, "charge": -0.9}, {"atoms": "Si2–O1", "group": "OH", "length_ang": 1.585, "bond_order": 0.89, "charge": -0.91, "hydrogen_bonds_accepted": 0, "angle_from_the_leaving_atom": 81}, {"atoms": "Si2–O3", "group": "OH", "length_ang": 1.601, "bond_order": 0.85, "charge": -0.87, "hydrogen_bonds_accepted": 0, "angle_from_the_leaving_atom": 144}, {"atoms": "Si2–O4", "group": "OH", "length_ang": 1.592, "bond_order": 0.86, "charge": -0.91, "hydrogen_bonds_accepted": 0, "angle_from_the_leaving_atom": 75}, {"atoms": "Si2–O7", "group": "OH₂", "length_ang": 3.37, "bond_order": 0, "charge": -0.76, "hydrogen_bonds_accepted": 1, "angle_from_the_leaving_atom": 121}]}, {"point": "the products' complex", "molecules": "SiH₄O₄ + SiCH₆ + H₃O⁺ + H₂O", "free_energy_at_25_C_kJ_per_mol": {"ωB97M-V": -49.7, "PBE0-D3(BJ)": -48.8, "r²SCAN-D4": -56.3, "LC-ωPBE-D3(BJ)": -46.3, "CCSD(T)": -48.0, "ωB97M-V in C-PCM": -47.6}, "energy_without_thermal_terms_by_ωB97M-V_kJ_per_mol": -100.2, "centre": "Si2", "centre's_charge": 1.97, "centre's_neighbours": [{"atoms": "Si2–C5", "group": "CH₃(Si), which leaves", "length_ang": 4.053, "bond_order": 0, "charge": -0.88}, {"atoms": "Si2–O1", "group": "OH", "length_ang": 1.64, "bond_order": 0.73, "charge": -0.88, "hydrogen_bonds_accepted": 1}, {"atoms": "Si2–O3", "group": "OH", "length_ang": 1.626, "bond_order": 0.77, "charge": -0.9, "hydrogen_bonds_accepted": 0}, {"atoms": "Si2–O4", "group": "OH", "length_ang": 1.626, "bond_order": 0.78, "charge": -0.9, "hydrogen_bonds_accepted": 0}, {"atoms": "Si2–O9", "group": "OH", "length_ang": 1.647, "bond_order": 0.7, "charge": -0.86, "hydrogen_bonds_accepted": 1}], "imaginary_modes_counted_as_real_per_cm": ["1i"]}], "barrier": {"at_25_C_kJ_per_mol": {"ωB97M-V": 150.6, "PBE0-D3(BJ)": 141.2, "r²SCAN-D4": 135.8, "LC-ωPBE-D3(BJ)": 150.8, "CCSD(T)": 155.7, "ωB97M-V in C-PCM": 145.1}, "range_over_the_methods_kJ_per_mol": 19.9, "that_range_as_percent_of_ωB97M-V's_barrier": 13, "by_ωB97M-V_it_runs": "from the separate reactants to saddle 1", "its_parts_by_ωB97M-V_kJ_per_mol": {"energy_in_a_vacuum": 39.9, "the_continuum": 58.5, "zero_point_energy": 0.8, "thermal_enthalpy": -1.4, "minus_T_times_entropy": 52.7}, "the_same_rise_by_the_structures'_B3LYP-D4_kJ_per_mol": 148.1}, "rates": [{"celsius": 25, "barrier_by_ωB97M-V_kJ_per_mol": 150.6, "log10_of_the_rate_per_second_with_1_mol_per_L_of_etchant": {"ωB97M-V": -13.6, "PBE0-D3(BJ)": -12.0, "r²SCAN-D4": -11.0, "LC-ωPBE-D3(BJ)": -13.6, "CCSD(T)": -14.5, "ωB97M-V in C-PCM": -12.6}, "log10_of_the_dilute_rate_constant_from_the_separate_reactants_by_ωB97M-V_L_per_mol_s": -13.6}, {"celsius": 80, "barrier_by_ωB97M-V_kJ_per_mol": 160.3, "log10_of_the_rate_per_second_with_1_mol_per_L_of_etchant": {"ωB97M-V": -10.8, "PBE0-D3(BJ)": -9.5, "r²SCAN-D4": -8.6, "LC-ωPBE-D3(BJ)": -10.9, "CCSD(T)": -11.6, "ωB97M-V in C-PCM": -10.0}}, {"celsius": 160, "barrier_by_ωB97M-V_kJ_per_mol": 174.1, "log10_of_the_rate_per_second_with_1_mol_per_L_of_etchant": {"ωB97M-V": -8.0, "PBE0-D3(BJ)": -6.9, "r²SCAN-D4": -6.3, "LC-ωPBE-D3(BJ)": -8.1, "CCSD(T)": -8.7, "ωB97M-V in C-PCM": -7.4}}], "another_path": {"mechanism": "direct: no adduct of the new group was found to lie on the path", "points": ["the reactants' complex", "saddle 1", "intermediate 1", {"point": "saddle 3", "what": "Between the two ends of its descents, Si2–O7 forms and Si2–C5 breaks.", "unstable_mode_per_cm": "95i", "that_mode_mostly_changes": ["Si2–O7"], "free_energy_at_25_C_kJ_per_mol": {"ωB97M-V": 139.6, "PBE0-D3(BJ)": 142.1, "r²SCAN-D4": 133.0, "LC-ωPBE-D3(BJ)": 150.1, "CCSD(T)": 145.7, "ωB97M-V in C-PCM": 127.1}, "energy_without_thermal_terms_by_ωB97M-V_kJ_per_mol": 88.9, "centre": "Si2", "centre's_charge": 1.96, "centre's_neighbours": [{"atoms": "Si2–C5", "group": "CH₃(Si), which leaves", "length_ang": 2.228, "bond_order": 0.25, "charge": -0.97}, {"atoms": "Si2–O1", "group": "OH", "length_ang": 1.589, "bond_order": 0.88, "charge": -0.91, "hydrogen_bonds_accepted": 0, "angle_from_the_leaving_atom": 101}, {"atoms": "Si2–O3", "group": "OH", "length_ang": 1.604, "bond_order": 0.84, "charge": -0.88, "hydrogen_bonds_accepted": 0, "angle_from_the_leaving_atom": 99}, {"atoms": "Si2–O4", "group": "OH", "length_ang": 1.594, "bond_order": 0.86, "charge": -0.91, "hydrogen_bonds_accepted": 0, "angle_from_the_leaving_atom": 98}, {"atoms": "Si2–O7", "group": "OH₂", "length_ang": 2.944, "bond_order": 0.06, "charge": -0.75, "hydrogen_bonds_accepted": 1, "angle_from_the_leaving_atom": 176}]}, "the products' complex"], "barrier_at_25_C_kJ_per_mol": {"ωB97M-V": 150.6, "PBE0-D3(BJ)": 142.1, "r²SCAN-D4": 135.8, "LC-ωPBE-D3(BJ)": 150.8, "CCSD(T)": 155.7, "ωB97M-V in C-PCM": 145.1}}, "net_reaction": {"about": "That bond's reaction with the neutral reagent, between separate molecules in the continuum with no explicit water, each at 1 mol/L but for water, which is pure. Against eight measured equilibria, ωB97M-V's net reactions are 28 kJ/mol (109%) too favourable for the four in which HF replaces a borate's OH, and 6 (47%) off on average for the rest.", "smiles": "O + O[Si](O)(O)C[SiH3] >> C[SiH3] + O[Si](O)(O)O", "free_energy_at_25_C_kJ_per_mol": {"ωB97M-V": -95.7, "PBE0-D3(BJ)": -90.2, "r²SCAN-D4": -100.4, "LC-ωPBE-D3(BJ)": -89.5, "CCSD(T)": -96.1, "ωB97M-V in C-PCM": -101.7}, "energy_without_thermal_terms_by_ωB97M-V_kJ_per_mol": -82.9}, "other_saddles_or_held_points": {"about": "These are the structures' own B3LYP-D4 energies, with no thermal terms, above the reactants' complex. None is on the paths above.", "list": [{"between": ["the reactants' complex", "an adduct"], "is_a_saddle": true, "energy_kJ_per_mol": 54.2, "changing_bonds_ang": ["Si–O 2.29"]}, {"between": ["intermediate 1", "an intermediate with the bond broken and nothing in its place"], "is_a_saddle": true, "energy_kJ_per_mol": 135.1, "changing_bonds_ang": ["O–H 1.29", "Si–C 2.53", "O–H 1.13"]}, {"between": ["intermediate 2", "an intermediate with the bond broken and nothing in its place"], "is_a_saddle": true, "energy_kJ_per_mol": 147.6, "changing_bonds_ang": ["O–H 4.02", "O–H 1.46", "O–H 1.05"]}]}, "starts_in_the_search": 9831, "series": ["Si–CH₂SiH₃, with OH or F on the centre, in which what changes is the number of F groups on the centre", "Si(OH)₃ bound to a bridging C, in which what changes is the group that leaves", "Si(OH)–CH₂SiH₃, with OH or CH₂SiH₃ on the centre, in which what changes is the number of CH₂SiH₃ groups on the centre", "Si(OH)₃ bound to SiH₃ through a bridge, in which what changes is the bridge", "Si(OH)₃–CH₂SiH₃ with each etchant"], "structures_ang": {"the separate cluster": ["O -1.089 -1.054 -1.231", "Si 0.405 -0.538 -0.759", "O 1.176 -1.625 0.206", "O 1.382 -0.367 -2.080", "C 0.154 1.007 0.211", "Si -0.851 0.900 1.792", "H -1.162 -1.797 -1.848", "H 1.518 -2.446 -0.178", "H 1.048 0.132 -2.840", "H -0.332 1.747 -0.449", "H 1.149 1.413 0.467", "H -0.219 -0.029 2.763", "H -0.950 2.239 2.430", "H -2.228 0.418 1.516"], "the reactants' complex": ["O -0.171 -1.620 0.662", "Si -0.430 0.025 0.699", "O 1.110 0.643 0.752", "O -1.183 0.388 -0.701", "C -1.455 0.591 2.117", "Si -1.936 2.407 2.166", "O 3.072 -0.716 -0.695", "O 1.251 -2.277 -1.490", "O -0.197 -0.774 -3.049", "H 0.170 -2.058 1.459", "H 1.234 1.601 0.838", "H -0.848 0.037 -1.558", "H -2.385 -0.005 2.132", "H -0.907 0.359 3.048", "H -2.856 2.737 1.048", "H -0.730 3.269 2.049", "H -2.616 2.724 3.447", "H -0.867 -1.207 -3.605", "H 3.474 -0.157 -1.378", "H 2.490 -0.118 -0.167", "H 2.077 -1.680 -1.257", "H 0.676 -2.209 -0.667", "H 0.732 -1.774 -2.203", "H 0.294 -0.185 -3.647"], "saddle 1": ["O -0.975 -0.843 1.830", "Si -1.136 0.627 1.168", "O -0.002 1.722 1.534", "O -2.515 1.297 1.720", "C -1.308 0.459 -0.746", "Si -0.950 0.126 -2.617", "O 1.182 -0.486 -0.679", "O 0.923 -2.611 0.948", "O 2.551 1.422 0.628", "H -0.302 -1.508 1.545", "H 0.939 1.641 1.245", "H -3.329 0.772 1.732", "H -1.595 1.519 -0.890", "H -2.215 -0.173 -0.700", "H -2.194 0.512 -3.317", "H -0.666 -1.309 -2.807", "H 0.179 0.974 -3.050", "H -0.038 -0.010 -0.662", "H 1.223 -1.330 -0.155", "H 1.818 0.156 -0.266", "H 0.617 -3.456 0.581", "H 1.635 -2.838 1.568", "H 3.236 1.175 1.271", "H 2.923 2.163 0.121"], "intermediate 1": ["O -0.729 -1.779 0.706", "Si -0.116 -0.338 1.025", "O -0.757 0.286 2.338", "O 1.448 -0.099 0.819", "C -0.974 0.888 -0.568", "Si -1.755 1.962 -1.964", "O 2.613 -1.457 -1.064", "O 0.443 -3.213 -1.197", "O 0.080 2.456 3.498", "H -0.037 -3.232 -2.042", "H 0.070 3.225 2.904", "H 1.958 -0.605 0.099", "H -0.395 0.175 -1.175", "H -0.403 1.658 -0.026", "H -2.591 2.994 -1.315", "H -2.566 1.065 -2.812", "H -0.645 2.570 -2.728", "H -1.889 0.509 -0.087", "H 3.433 -1.895 -0.784", "H 1.963 -2.183 -1.207", "H 0.593 -4.145 -0.968", "H -0.333 -2.357 -0.010", "H 1.004 2.381 3.788", "H -0.416 1.135 2.769"], "held point 1": ["O 1.652 1.783 0.231", "Si 0.966 0.553 0.919", "O 0.007 0.832 2.120", "O 1.242 -0.928 0.462", "C -1.918 0.571 -1.004", "Si -3.558 0.014 -0.293", "O 3.229 1.410 -1.689", "O -1.391 -0.830 3.370", "O 2.808 -1.359 -1.542", "H 2.328 1.667 -0.566", "H -0.557 0.114 2.631", "H 1.854 -1.149 -0.328", "H -1.543 1.449 -0.451", "H -2.018 0.860 -2.062", "H -4.559 1.111 -0.346", "H -3.404 -0.400 1.127", "H -4.098 -1.145 -1.051", "H -1.184 -0.250 -0.949", "H 3.252 0.430 -1.778", "H 4.139 1.677 -1.480", "H -0.956 -1.694 3.468", "H -2.202 -1.009 2.864", "H 2.358 -1.756 -2.307", "H 3.555 -1.949 -1.345"], "intermediate 2": ["O -0.727 -1.093 0.389", "Si -1.022 0.398 0.867", "O -1.493 0.600 2.366", "O -1.637 1.452 -0.150", "C 2.017 0.709 -1.278", "Si 2.034 0.808 0.564", "O -1.388 0.998 -2.673", "O -0.711 -1.665 -2.177", "O -0.928 -0.993 4.316", "H -0.705 -1.356 -0.583", "H -0.639 1.483 -3.054", "H 0.019 -1.207 4.352", "H 1.557 1.611 -1.711", "H 3.059 0.642 -1.632", "H 2.633 2.027 1.144", "H 2.406 -0.420 1.290", "H 0.552 1.031 1.033", "H 1.471 -0.180 -1.624", "H -1.113 0.052 -2.676", "H -1.259 -0.045 3.118", "H -1.359 -2.337 -2.447", "H 0.145 -1.984 -2.509", "H -1.538 1.323 -1.160", "H -1.374 -1.852 4.234"], "saddle 2": ["O -0.351 -0.412 -1.624", "Si 0.630 0.711 -1.087", "O 1.518 1.335 -2.264", "O 1.239 0.645 0.383", "C -2.188 1.298 1.099", "Si -1.355 2.672 0.195", "O 2.411 -2.146 -0.926", "O -1.328 -2.087 0.063", "O 1.087 -1.745 1.388", "H -0.795 -1.074 -0.980", "H 2.200 2.006 -2.096", "H 1.669 -2.108 0.673", "H -1.463 0.692 1.660", "H -2.903 1.741 1.814", "H -0.386 3.481 0.957", "H -2.208 3.473 -0.704", "H -0.422 2.029 -0.908", "H -2.746 0.654 0.403", "H 2.053 -2.829 -1.514", "H 3.370 -2.294 -0.933", "H -2.094 -1.716 0.529", "H -0.598 -2.095 0.724", "H 1.472 -2.014 2.236", "H 1.188 -0.216 0.914"], "the products' complex": ["O -0.471 -0.690 2.073", "Si -1.284 0.660 1.619", "O -0.439 2.035 1.811", "O -2.620 0.941 2.504", "C 2.056 0.610 -0.677", "Si 1.142 1.384 -2.112", "O -1.043 -1.872 -1.270", "O 0.506 -2.677 0.454", "O -1.615 0.321 0.041", "H -0.211 -0.788 3.003", "H 0.444 2.115 1.419", "H -3.316 0.269 2.544", "H 2.885 -0.018 -1.041", "H 2.473 1.385 -0.015", "H 0.468 0.342 -2.936", "H 2.075 2.131 -2.999", "H 0.101 2.337 -1.644", "H 1.382 -0.027 -0.085", "H 0.281 -1.994 1.133", "H -1.316 -0.998 -0.843", "H -0.601 -1.658 -2.112", "H 1.437 -2.526 0.224", "H -0.307 -2.286 -0.578", "H -2.027 1.005 -0.510"], "saddle 3": ["O 0.976 -1.112 0.053", "Si -0.097 -0.252 -0.743", "O -0.430 -0.694 -2.248", "O -0.259 1.315 -0.496", "C -1.975 -0.926 0.248", "Si -3.627 -1.449 1.076", "O 2.402 0.798 -1.892", "O 2.357 0.078 1.889", "O 2.033 2.341 0.305", "H 1.506 -0.700 0.820", "H -0.364 -1.619 -2.537", "H 0.525 1.834 -0.142", "H -1.440 -0.484 1.102", "H -1.598 -1.895 -0.112", "H -3.306 -2.410 2.153", "H -4.475 -2.076 0.040", "H -4.265 -0.232 1.622", "H -2.349 -0.226 -0.516", "H 2.319 1.182 -2.779", "H 2.248 3.285 0.350", "H 1.922 0.118 2.756", "H 3.107 0.137 -1.973", "H 2.337 0.999 1.541", "H 2.451 1.988 -0.516"]}, "run_times": ["search by a learned potential (OrbMol-v2) plus a model of solvation (24 atoms): 632 s on 32 vCPUs (Intel Xeon).", "convergence of saddles, with the descents to their ends, by B3LYP-D4 in C-PCM water, in PySCF, 8 runs (24 atoms): 65 to 1,502 s each on 8 vCPUs (AMD EPYC, Intel Xeon).", "relaxation of the lowest candidates by B3LYP-D4 in C-PCM water, in PySCF, 4 runs (24 atoms): 229 to 404 s each on 8 vCPUs (AMD EPYC, Intel Xeon).", "vibrations by B3LYP-D4 in C-PCM water, in PySCF, 8 runs (24 atoms): 382 to 573 s each on 16 vCPUs (AMD EPYC, Intel Xeon).", "search by a learned potential (OrbMol-v2) plus a model of solvation, 2 runs (10 to 14 atoms): 36 to 163 s each on 16 vCPUs (AMD EPYC).", "relaxation of the lowest candidates by B3LYP-D4 in C-PCM water, in PySCF, 5 runs (3 to 14 atoms): 17 to 429 s each on 4 vCPUs (AMD EPYC, Intel Xeon).", "vibrations by B3LYP-D4 in C-PCM water, in PySCF, 5 runs (3 to 14 atoms): 7 to 440 s each on 4 vCPUs (AMD EPYC, Intel Xeon).", "search by a learned potential (OrbMol-v2) plus a model of solvation, 3 runs (3 to 9 atoms): 10 to 208 s each on 4 vCPUs (AMD EPYC, Intel Xeon).", "def2-TZVPD single points in PySCF, in four functionals in SMD water, and in ωB97M-V also in C-PCM and a vacuum, 13 runs (3 to 24 atoms): 18 to 681 s each on 4 vCPUs (AMD EPYC, Intel Xeon)."]}